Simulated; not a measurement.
{"property": "XPS core-level shifts at a defect", "host": "zinc-blende InP", "formula": "InP", "space_group": "F-43m", "defect": "O on a site of P next to a vacancy of In", "symbol": "O_P–v_In(-2)", "charge": -2, "series": ["Core-level shifts of O in zinc-blende InP", "Core-level shifts of the host's atoms around a guest on a site of P next to a vacancy of In in zinc-blende InP"], "method": "Every value is calculated by DFT, and not measured, in the plane-wave PAW program VASP 6.6.1. The cell has 216 sites, on a lattice from r²SCAN in our DFT code, with one mean-value k-point, a cutoff of 410 eV and the PAW files In, O and P_GW. The In that gets a hole has In_d instead, whose d shell is in the valence, both with the hole and without, but not in the relaxation or the table of atoms. The start is the lowest state of this charge in an earlier search of many sites, shapes and spins, in r²SCAN and HSE06. Its relaxation is in the meta-GGA r²SCAN, as a closed shell. That state's bonds, charges and core levels are used to choose at most three atoms, within 5.5 Å of the defect. On that structure, r²SCAN, the screened hybrid HSE06 and the GGA PBEsol give each one's binding energy as the difference of two total energies (ΔSCF), without and with a whole core hole. Its electron leaves the cell, the valence electrons relax, and the atoms and the other core electrons are held. The hole has no spin, and there is no spin–orbit coupling. Such an energy holds a constant of the PAW file, so only its shift is given, from a reference in the same supercell. Our own code aligns each cell with the perfect one by its far atoms' core levels, and takes out the potential of a charged defect's images, as Kumagai and Oba's point charges (Phys. Rev. B 89, 195205) in the crystal's calculated static permittivity. Bader charges are from critic2, with the smooth valence density summed in the whole density's basins, so they can differ from all-electron ones. The warm-ups start from neutral atoms' density, which in a charged cell draws a harmless warning from VASP's mixer (BRMIX).", "definitions": "A positive shift is to a higher binding energy. It's that between two peaks of one sample, with one Fermi level, in the limit of few defects. A defect that moves the Fermi level also moves all the peaks together, which isn't counted. A charged defect's own potential is counted, with no screening by free carriers or by a nearby defect of the other sign. The initial-state part is from the Kohn–Sham core level in the ground state, and the screening part is the rest, which is negative where the electrons screen the hole better than at the reference. The final state is the one that an SCF with a closed shell reached, and there are no satellites, widths or intensities. Few atoms lie beside a dilute defect, so a shift doesn't show that its peak could be seen. A small v is a vacancy.", "lab_check": "This method missed its lab check, whose mark was a mean miss of 25%. On 36 shifts of a host's atom with one or two known bonds changed, r²SCAN's mean miss was 0.63 eV, or 56% of the measured shifts' mean size (59% in HSE06 and 52% in PBEsol). Of the 34 that were measured at 0.3 eV or more, it gave 33 the right sign and 1 almost no shift, but it gave the smaller shift of Si–H in silicon the wrong sign. All are lines of O, C, Si, Ge or As, so no metal's line was checked, and none was measured at a lone defect in a bulk crystal. They are of the same bond at a surface, at an interface or in a film, where its strain, screening and charge differ. Our shift was too large in 13 of the 14 where our defect was charged (mostly O–H), and too small in 15 of the 22 where it was neutral. On 6 shifts between two forms of a guest, mostly in heavily doped or implanted samples, r²SCAN's mean miss was 2.55 eV (89%), with every sign right. Most of that miss is from two shifts in SiO₂ between forms of opposite charge, which it made about 2.5 times too large.", "known_error": "In our tests in r²SCAN, a cell about twice as large moved 35 shifts at 16 charged defects by a mean 0.02 eV (1.5% of their mean size) and at most 0.08, and 12 shifts at 6 neutral ones by a mean 0.04 eV (6%) and at most 0.15, at a deep defect in silicon. A cutoff of 600 eV with harder PAW files for the light elements moved 20 shifts by a mean 0.01 eV (0.7%). Like atoms' core levels in the perfect cells differ by up to 0.04 eV, and mostly by under 0.01, so a shift of under 0.1 eV means little. Searching 61 defects again, with three times the random moves, found a lower state at 7 of their 183 stable charges (4%).", "notes": ["With one k-point, atoms that should be alike beside a deep defect in silicon can differ in their places and shifts, and the most shifted of them is the one given. This host's narrow gap probably gives it the same error.", "In our tests on a few gas molecules, the frozen core of this PAW file for P made P 2p shifts about 8% larger than all-electron ΔSCF's in PySCF."], "lines": [{"line": "O 1s", "atom": "O1", "which": "the defect's own O", "neighbours_in_r²SCAN": "3 In at 2.17 Å", "Bader_charge_in_r²SCAN_e": -1.11, "against": "the line of O_P(+1) in the same crystal", "shift_eV": {"r²SCAN": -1.22, "HSE06": -1.25, "PBEsol": -1.15}, "agreement_between_methods": "The three methods agree on the sign. They span 0.10 eV, or 8% of their mean size.", "parts_in_r²SCAN_eV": {"initial_state": -1.59, "screening": 0.37}, "alignment_and_images_included_in_r²SCAN_eV": -0.56, "reference_sites_in_r²SCAN": [{"neighbours": "4 In at 2.34 Å", "Bader_charge_e": -1.14}]}, {"line": "In 3d", "atom": "In5", "which": "the In whose bonds the defect changes most, or one of several such, which is on or near a site of its own, 2.2 Å from the nearest part of the defect", "neighbours_in_r²SCAN": "1 O at 2.17 Å and 3 P at 2.58 Å", "Bader_charge_in_r²SCAN_e": 1.03, "against": "the line of In in the perfect crystal", "shift_eV": {"r²SCAN": -0.14, "HSE06": -0.12, "PBEsol": -0.17}, "agreement_between_methods": "The three methods agree on the sign. They span 0.05 eV, or 35% of their mean size.", "parts_in_r²SCAN_eV": {"initial_state": -0.3, "screening": 0.16}, "alignment_and_images_included_in_r²SCAN_eV": -0.42, "reference_sites_in_r²SCAN": [{"neighbours": "4 P at 2.56 Å", "Bader_charge_e": 0.82}]}, {"line": "P 2p", "atom": "P6", "which": "the P whose bonds the defect changes most, or one of several such, which is on or near a site of its own, 2.2 Å from the nearest part of the defect", "neighbours_in_r²SCAN": "3 In at 2.52 to 2.53 Å", "Bader_charge_in_r²SCAN_e": -0.68, "against": "the line of P in the perfect crystal", "shift_eV": {"r²SCAN": -1.03, "HSE06": -1.06, "PBEsol": -0.95}, "agreement_between_methods": "The three methods agree on the sign. They span 0.11 eV, or 11% of their mean size.", "parts_in_r²SCAN_eV": {"initial_state": -1.01, "screening": -0.02}, "alignment_and_images_included_in_r²SCAN_eV": -0.42, "reference_sites_in_r²SCAN": [{"neighbours": "4 In at 2.56 Å", "Bader_charge_e": -0.82}]}], "structure_in_r²SCAN": {"shape": "One O lies 0.58 Å from a 4-fold site of P, with 3 In at 2.17 Å. A 4-fold site of In is empty, 3.14 Å from the O.", "largest_force_eV_per_Å": 0.03, "triplet_above_the_closed_shell_at_this_structure_and_k_point_eV": 1.41, "references": {"O_P(+1)": "One O lies on a 4-fold site of P, with 4 In at 2.34 Å."}, "primitive_cell_Å": ["2.9534 -2.9534 0.0000", "-2.9534 0.0000 -2.9533", "2.9534 2.9534 0.0000"], "supercell_matrix": [[-3, -6, -3], [-3, 0, 3], [-3, 0, -3]], "nearest_image_Å": 17.7}, "run_times": ["r²SCAN relaxation in VASP, with core levels and a triplet's single point, 2 runs (215 to 216 atoms): 2,052 to 3,569 s each on 16 vCPUs (AMD EPYC).", "r²SCAN relaxation of the perfect cell in VASP, with core levels (216 atoms): 463 s on 16 vCPUs (Intel Xeon).", "r²SCAN single point in VASP, and its Bader charges in critic2, 3 runs (215 to 216 atoms): 436 to 970 s each on 16 vCPUs (AMD EPYC).", "r²SCAN single points without a core hole and with each, in VASP, from a semilocal warm-up, 5 runs (215 to 216 atoms): 1,301 to 3,353 s each on 16 vCPUs (AMD EPYC, Intel Xeon).", "HSE06 single point without a core hole, in VASP, from a semilocal warm-up, 5 runs (215 to 216 atoms): 1,694 to 4,037 s each on 16 vCPUs (AMD EPYC, Intel Xeon).", "HSE06 single point with a core hole, in VASP, from a semilocal warm-up, 6 runs (215 to 216 atoms): 2,378 to 3,507 s each on 16 vCPUs (AMD EPYC, Intel Xeon).", "PBEsol single points without a core hole and with each, in VASP, from a semilocal warm-up, 5 runs (215 to 216 atoms): 555 to 1,275 s each on 16 vCPUs (AMD EPYC).", "PBEsol single point without a core hole, in VASP, from a semilocal warm-up (216 atoms): 196 s on 16 vCPUs (Intel Xeon)."]}